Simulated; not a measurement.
{"formula": "KNiNpS3", "space_group": "Cmcm", "property": "relaxed structure and formation energy", "method": {"name": "r²SCAN", "program": "dft", "known_error": "On compounds of Pa to Cm in our tests, with or without rVV10, it missed over 50 measured formation enthalpies by 0.07 to 0.08 eV per atom and 147 volumes by 2.2% on average."}, "notes": ["A learned potential took the relaxation's first steps, and DFT finished it. No distortion of lower symmetry was looked for, except any that an order of spins or orbitals brings, so the crystal may be unstable against one.", "The values with spin–orbit coupling rest on a further run, with no atom moved and the spins started along c. All the others leave it out. With Pa to Cm we haven't tested the coupling's effect on the formation energy against measurement, and it can differ much between functionals and between programs.", "The hull is built from a list of measured and predicted phases of these elements, in the same method. Most of those were relaxed by a learned potential and then loosely by DFT, which in a few left the potential's cell as it was.", "In our tests the cohesive energies of 22 transition metals missed by 0.4 eV per atom on average, and a compound carries its elements' errors in proportion.", "In our tests the cohesive energies of Th to Cm missed by up to 1 eV per atom.", "A label such as S1 counts that element's sites, in the structure's order.", "The formation energy is relative to bcc K, ferromagnetic fcc Ni, α-Np and orthorhombic S₈.", "Our list of phases has no other structure of this formula, so none was compared.", "A partly filled 5f shell has several states in r²SCAN, and a calculation can end in one that is up to 0.1 eV per atom above the lowest, with another gap and another ranking of the magnetic orders.", "The moments on neptunium are the spins alone, without the orbital moment, which opposes the spin and is usually as large or larger. The real moments on neptunium, and their order, may be quite different, or they may vanish.", "Neptunium has no stable isotope, so this crystal is radioactive.", "r²SCAN can choose the wrong magnetic order, or give one to a crystal that really has none."], "caution": "Some of these results are doubtful; see the notes after them.", "structure": {"cell": {"a": 4.001, "b": 13.602, "c": 10.434}, "sites": [["K", "4c", 0, 0.259, 0.25], ["Ni", "4c", 0, 0.5343, 0.25], ["Np", "4a", 0, 0, 0], ["S", "4c", 0, 0.9483, 0.25], ["S", "8f", 0, 0.3759, 0.567]], "relaxed_in": "r²SCAN", "before_relaxation": {"source": "a calculated one from the Open Quantum Materials Database", "left_out_as_compressed": true, "compared_with": "the relaxed cell, which is over 3% larger"}}, "values": {"formation_energy_eV_per_atom": -1.494, "energy_above_hull_meV_per_atom": 0, "cohesive_energy_eV_per_atom": 4.62, "band_gap_eV": 0.35, "gap_is_direct": false, "least_direct_gap_eV": 0.69, "density_g_per_cm3": 5.04, "volume_Å3_per_atom": 23.66, "magnetic_order": "antiferromagnetic", "kind_of_order_is_decided_in_this_method": true, "net_moment_μB_per_formula_unit": 0.0, "formation_energy_with_spin_orbit_eV_per_atom": -1.484, "band_gap_with_spin_orbit_eV": 0.31, "dimensions_of_bonding": 3, "is_polar": false, "nearest_neighbours_Å": {"Ni–S": 2.27, "Np–S": 2.7, "K–S": 3.26}, "neighbours": {"K": "8 S (2 at 3.26, 4 at 3.32 and 2 at 3.67 Å) and 3 Ni (2 at 3.65 and 1 at 3.74 Å) [1 more S at 4.23 Å]", "Ni": "4 S (2 at 2.27 and 2 at 2.32 Å) [NiS₄ tetrahedron, angles 106 to 119°]", "Np": "6 S (2 at 2.70 and 4 at 2.71 Å) [NpS₆ octahedron, angles 85 to 95°]", "S1": "2 Ni at 2.32 Å (119° apart), 2 Np at 2.70 Å and 2 K at 3.26 Å", "S2": "1 Ni at 2.27 Å, 2 Np at 2.71 Å and 3 K (2 at 3.32 and 1 at 3.67 Å)"}, "shortest_distances_of_other_pairs_Å": {"Ni–Np": 3.32}, "lowest_mixture_of_other_formulas": [{"formula": "KNpS2", "space_group": "R-3m", "share_of_atoms": 0.667, "formation_energy_eV_per_atom": -1.984, "structure_is_from": "Alexandria"}, {"formula": "NiS", "space_group": "P6_3/mmc", "share_of_atoms": 0.333, "formation_energy_eV_per_atom": -0.486}], "energy_above_that_mixture_meV_per_atom": -9}, "notes_on_the_results": {"notes": ["Through its 4 S, Ni shares edges with 4 Np, and corners with 2 Ni (Ni–S–Ni 119°). Through its 6 S, Np shares edges with 4 Ni and 2 Np, and corners with 2 Np (Np–S–Np 150°). That count leaves out K.", "The relaxed crystal is itself among the listed phases, one from OQMD.", "In its magnetic order, a distortion shifts atoms by up to 0.02 Å, which is averaged out in the structure that is given.", "The band gap is indirect, from the zone-boundary point k = (0, 1, 0) to a point near k = (0.53, 0, 0.5). The least direct gap lies at a point near k = (0, 0.33, 0.42). r²SCAN puts the filled 5f levels of neptunium too high and the empty ones too low, so the real gap may be much wider than r²SCAN's. Here k is in the reciprocal axes of the conventional cell.", "Spin–orbit coupling changes the gap by at most a third, and on average narrows the direct gaps by under a third of the least one, so the bands are taken not to be inverted by it."]}, "run_times": {"relaxation_and_ground_state": ["The learned potential PET-OMat, first guess at the structure, which DFT may not use (12 atoms): 7 s on 4 vCPUs (Intel Xeon).", "r²SCAN single point (12 atoms, 48 k-points, spin-polarised): 4.6 min on 4 vCPUs (Intel Xeon).", "r²SCAN single point, 22 runs (spin-polarised): from 51 s to 14 min (both of those: 24 atoms, 96 k-points, light settings) on 16 vCPUs, summing to 75 min.", "r²SCAN relaxation, with its SCF unconverged, 2 runs (12 atoms, spin-polarised): 1.7 min (144 k-points) and 2.2 min (80 k-points) on 16 vCPUs (Intel Xeon).", "r²SCAN relaxation, 6 runs (spin-polarised): from 65 s (12 atoms, 144 k-points, 4 steps) to 13 min (12 atoms, 144 k-points, 14 steps) on 16 vCPUs, summing to 32 min.", "r²SCAN single point with band energies, 2 runs (12 atoms, 320 k-points, spin-polarised): 6.3 min (bands at 139 k-points) and 9.2 min (bands at 32 k-points) on 16 vCPUs (Intel Xeon).", "r²SCAN single point with band energies (12 atoms, 48 k-points, bands at 12 k-points, spin-polarised): 4.1 min on 4 vCPUs (Intel Xeon).", "r²SCAN+SOC single point with band energies, 2 runs (12 atoms, 48 k-points): 2.8 min (bands at 12 k-points) and 16 min (with a search for the band edges over many further k-points) on 16 vCPUs.", "Together these used 39 vCPU-hours."]}}